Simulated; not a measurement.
{"formula": "K2C2", "space_group": "I4_1/acd", "property": "electric field gradients and quadrupole couplings", "method": {"name": "r²SCAN", "program": "dft", "known_error": "In our tests on 74 crystals, 83 quadrupole couplings of various elements lay typically 10% from the measured ones, and within 25% four times in five, though small ones can be far off."}, "notes": ["The gradients are for atoms at rest. Vzz is the tensor's principal value of largest size. A coupling is the size of eQVzz/h, for the isotope's tabulated quadrupole moment Q (Stone, IAEA, INDC(NDS)-0833, 2021).", "The remaining notes are on the crystal's structure and ground state.", "The gap in r²SCAN is typically 20 to 30% too narrow, by our tests."], "values": {"sites": {"K": {"Vzz_1e21_V_per_m2": -1.12, "asymmetry": 0.51, "Vzz_axis": "at 41° to its shortest bond (to C)", "isotope": "39K", "quadrupole_coupling_size_MHz": 1.64, "highest_NQR_line_MHz": 0.854}, "C": {"Vzz_1e21_V_per_m2": -6.61, "asymmetry": 0.02}}}, "structure": {"origin_choice": 2, "cell": {"a": 7.609, "c": 14.548}, "sites": [["K", "16e", 0.1914, 0, 0.25], ["C", "16f", 0.0584, 0.3084, 0.125]], "relaxed_in": "r²SCAN", "starting_structure": "a calculated one from the Materials Project"}, "ground_state": {"method": "r²SCAN", "program": "dft", "energy_above_hull_meV_per_atom": 164, "magnetic_order": "none"}, "run_times": {"this_property": ["r²SCAN single point with electric field gradients (16 atoms, 5×5×5 k-mesh): 11 s on 4 vCPUs (AMD EPYC)."]}}